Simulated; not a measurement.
{"formula": "Sr3GeO5", "space_group": "P4/ncc", "property": "phonon spectrum", "method": {"name": "harmonic phonons by finite displacements in r²SCAN", "program": "The DFT code for the forces and phonopy 4.13 for the interpolation, with our own scripts for the force constants and sums", "known_error": "In our tests of r²SCAN on insulators without moments, the highest optical frequency at Γ, without any longitudinal shift, was typically 1.3% from the measured one (91 crystals) and the entropy at 298 K 1.2% (62), with nine in ten within about 6 and 4%, but one soft polar mode was 30% too low."}, "notes": ["The force constants are from frozen waves at 6 distinct wavevectors, on a superlattice that is at least 14 Å across.", "The LO–TO splitting is from Born charges and ε∞ found by perturbation theory with r²SCAN.", "The optical frequencies at Γ are without the shift of the longitudinal modes.", "The sums over the modes are given whether or not the crystal survives to each temperature, and leave out anharmonicity and thermal expansion.", "An instability between the calculated wavevectors could be missed, as could a weak one to a uniform strain.", "The Debye temperature is that of a Debye spectrum with the same mean frequency, and can lie far from the usual one, which rests on the sound waves.", "The dispersion's lines are in the reciprocal axes of the conventional cell, and run from Γ up to the wave that doubles the primitive cell. A point with * is interpolated, which is least sure for the lowest branches, and can make a real mode imaginary. At ζ = 0 the longitudinal modes have their shift for that direction. Only the lowest and the highest modes are listed, and … stands for the rest.", "The remaining notes are on the crystal's structure and ground state.", "The gap in r²SCAN is typically 20 to 30% too narrow, by our tests."], "caution": "The crystal's structure or ground state is in some doubt; see the notes after the results.", "structure": {"origin_choice": 2, "cell": {"a": 7.073, "c": 11.117}, "sites": [["Sr", "4c", 0.25, 0.25, -0.0114], ["Sr", "8f", 0.0559, 0.9441, 0.25], ["Ge", "4b", 0.75, 0.25, 0], ["O", "4c", 0.25, 0.25, 0.2079], ["O", "16g", 0.163, 0.5755, 0.4023]], "relaxed_in": "r²SCAN", "starting_structure": "a calculated one from the Materials Project"}, "values": {"has_imaginary_modes": false, "highest_frequency_cm-1": 805, "optical_frequencies_at_gamma_cm-1": [48, 48, 61, 61, 70, 73, 74, 77, 77, 79, 79, 82, 86, 86, 100, 110, 110, 124, 124, 124, 136, 139, 140, 144, 147, 150, 150, 152, 152, 164, 169, 169, 171, 177, 177, 177, 180, 185, 185, 187, 188, 188, 189, 189, 193, 193, 196, 203, 203, 205, 206, 210, 211, 211, 215, 217, 229, 255, 255, 258, 258, 284, 285, 294, 294, 303, 308, 314, 314, 316, 316, 325, 333, 342, 351, 351, 374, 376, 376, 378, 383, 383, 390, 391, 401, 401, 408, 424, 437, 716, 716, 720, 720, 733, 733, 740, 740, 742, 748, 750, 772, 774, 776, 780, 803], "highest_longitudinal_frequency_at_gamma_cm-1": 805, "frequencies_at_zone_boundary_cm-1": {"Z": [43, 43, 43, 43, 63, 63, 63, 63, 70, 70, 72, 72, 82, 82, 82, 82, 100, 100, 115, 115, 121, 121, 121, 121, 132, 132, 143, 143, 143, 143, 145, 145, 159, 159, 178, 178, 178, 178, 179, 179, 186, 186, 186, 186, 191, 191, 191, 191, 207, 207, 209, 209, 209, 209, 211, 211, 213, 213, 230, 230, 255, 255, 255, 255, 291, 291, 304, 304, 304, 304, 312, 312, 326, 326, 330, 330, 362, 362, 362, 362, 363, 363, 395, 395, 395, 395, 396, 396, 408, 408, 444, 444, 718, 718, 718, 718, 737, 737, 737, 737, 745, 745, 774, 774, 777, 777, 804, 804], "X": [52, 52, 61, 61, 63, 63, 66, 66, 84, 84, 88, 88, 97, 97, 98, 98, 109, 109, 124, 124, 126, 126, 127, 127, 138, 138, 139, 139, 144, 144, 151, 151, 156, 156, 161, 161, 171, 171, 176, 176, 187, 187, 188, 188, 190, 190, 197, 197, 199, 199, 203, 203, 207, 207, 212, 212, 220, 220, 220, 220, 280, 280, 282, 282, 289, 289, 291, 291, 292, 292, 310, 310, 320, 320, 324, 324, 343, 343, 368, 368, 375, 375, 383, 383, 383, 383, 405, 405, 422, 422, 431, 431, 720, 720, 721, 721, 736, 736, 743, 743, 760, 760, 771, 771, 775, 775, 779, 779], "R": [59, 59, 59, 59, 63, 63, 63, 63, 79, 79, 79, 79, 98, 98, 98, 98, 119, 119, 119, 119, 129, 129, 129, 129, 136, 136, 136, 136, 143, 143, 143, 143, 169, 169, 169, 169, 174, 174, 174, 174, 185, 185, 185, 185, 189, 189, 189, 189, 198, 198, 198, 198, 214, 214, 214, 214, 220, 220, 220, 220, 276, 276, 276, 276, 288, 288, 288, 288, 311, 311, 311, 311, 328, 328, 328, 328, 341, 341, 341, 341, 378, 378, 378, 378, 400, 400, 400, 400, 427, 427, 427, 427, 720, 720, 720, 720, 739, 739, 739, 739, 766, 766, 766, 766, 777, 777, 777, 777], "M": [62, 62, 72, 72, 86, 86, 89, 89, 96, 96, 98, 98, 99, 99, 101, 101, 113, 113, 118, 118, 120, 120, 133, 133, 140, 140, 144, 144, 147, 147, 152, 152, 153, 153, 156, 156, 167, 167, 173, 173, 181, 181, 186, 186, 194, 194, 196, 196, 202, 202, 208, 208, 209, 209, 209, 209, 217, 217, 226, 226, 227, 227, 275, 275, 281, 281, 292, 292, 309, 309, 312, 312, 329, 329, 336, 336, 341, 341, 350, 350, 359, 359, 376, 376, 394, 394, 421, 421, 423, 423, 431, 431, 716, 716, 720, 720, 743, 743, 744, 744, 758, 758, 761, 761, 775, 775, 783, 783], "A": [68, 68, 68, 68, 83, 83, 83, 83, 97, 97, 97, 97, 102, 102, 102, 102, 119, 119, 119, 119, 133, 133, 133, 133, 139, 139, 139, 139, 141, 141, 141, 141, 162, 162, 162, 162, 165, 165, 165, 165, 185, 185, 185, 185, 188, 188, 188, 188, 204, 204, 204, 204, 209, 209, 209, 209, 219, 219, 219, 219, 251, 251, 251, 251, 297, 297, 297, 297, 315, 315, 315, 315, 336, 336, 336, 336, 344, 344, 344, 344, 354, 354, 354, 354, 418, 418, 418, 418, 422, 422, 422, 422, 718, 718, 718, 718, 752, 752, 752, 752, 753, 753, 753, 753, 778, 778, 778, 778]}, "dispersion_cm-1": {"(ζ, 0, 0)": {"ζ = 0": [0, 0, 0, 48, 48, 61, 61, 70, 73, 74, 77, 77, 79, 80, 82, 86, 86, 100, 110, 110, 124, "…", 774, 776, 778, 780, 803], "ζ = 1/4*": [29, 38, 44, 56, 63, 63, 64, 72, 72, 77, 81, 81, 86, 86, 92, 97, "…", 774, 776, 779, 780, 792], "ζ = 1/2": [52, 52, 61, 61, 63, 63, 66, 66, 84, 84, 88, 88, 97, 97, 99, 99, 109, 109, 124, 124, 126, 126, 127, 127, 138, 138, 139, 139, 144, 144, "…", 743, 743, 760, 760, 771, 771, 775, 775, 779, 779]}, "(ζ, ζ, 0)": {"ζ = 0": [0, 0, 0, 48, 48, 61, 61, 70, 73, 74, 77, 77, 79, 80, 82, 86, 86, 100, 110, 110, 124, "…", 774, 776, 778, 780, 803], "ζ = 1/4*": [47, 52, 54, 58, 64, 70, 75, 78, 83, 83, 87, 94, 95, 96, 100, "…", 774, 775, 777, 782, 787], "ζ = 1/2": [62, 62, 72, 72, 86, 86, 89, 89, 96, 96, 98, 98, 99, 99, 101, 101, 113, 113, 118, 118, 120, 120, 133, 133, 140, 140, 144, 144, 147, 147, "…", 744, 744, 758, 758, 761, 761, 775, 775, 783, 783]}, "(0, 0, ζ)": {"ζ = 0": [0, 0, 0, 48, 48, 61, 61, 70, 73, 74, 77, 77, 79, 79, 82, 86, 86, 100, 110, 110, 124, 124, 124, 136, "…", 774, 776, 780, 803, 805], "ζ = 1/4*": [24, 24, 40, 48, 48, 62, 62, 71, 71, 71, 73, 77, 79, 79, 86, 86, 86, 101, 114, 114, 124, 124, 126, "…", 775, 775, 779, 803, 805], "ζ = 1/2": [43, 43, 43, 43, 63, 63, 63, 63, 69, 69, 72, 72, 82, 82, 82, 82, 100, 100, 115, 115, 121, 121, 121, 121, 132, 132, 143, 143, 143, 143, 145, 145, 159, 159, 178, 178, 178, 178, 179, 179, 186, 186, 186, 186, "…", 737, 737, 737, 737, 745, 745, 774, 774, 777, 777, 804, 804]}}, "density_of_states": {"bin_width_cm-1": 50, "percent_of_modes": [1, 12, 15, 17, 10, 7, 10, 7, 6, 0, 0, 0, 0, 0, 8, 7, 0]}, "mean_frequency_cm-1": 293, "mean_frequency_by_element_cm-1": {"Sr": 137, "Ge": 304, "O": 385}, "debye_temperature_of_the_mean_frequency_K": 563, "widest_gap_cm-1": 269, "branch_groups": [{"branches": 92, "range_cm-1": [0, 447], "kinetic_energy_percent": {"O": 50, "Sr": 39, "Ge": 11}}, {"branches": 4, "range_cm-1": [716, 723], "kinetic_energy_percent": {"O": 83, "Ge": 17}}, {"branches": 12, "range_cm-1": [733, 805], "kinetic_energy_percent": {"O": 88, "Ge": 12}}], "zero_point_energy_meV_per_atom": 54.6, "vibrational_free_energy_meV_per_atom": {"50 K": 54, "100 K": 52, "200 K": 38, "298 K": 17, "600 K": -89, "1000 K": -286}, "vibrational_entropy_J_per_K_mol_atoms": {"50 K": 2.2, "100 K": 7.6, "200 K": 17.6, "298 K": 25.2, "600 K": 40.8, "1000 K": 53.1}, "isochoric_heat_capacity_J_per_K_mol_atoms": {"50 K": 4.7, "100 K": 11.1, "200 K": 17.6, "298 K": 20.5, "600 K": 23.5, "1000 K": 24.4}, "isochoric_specific_heat_at_298_K_J_per_g_K": 0.444, "mean_on_site_force_constant_N_per_m": {"Sr": 118, "Ge": 608, "O": 185}, "rms_displacement_along_one_axis_at_298_K_Å": {"Sr": 0.092, "Ge": 0.072, "O": 0.106}, "rms_displacement_along_one_axis_at_0_K_Å": {"Sr": 0.042, "Ge": 0.036, "O": 0.063}, "rms_displacement_by_axis_at_298_K_Å": {"Sr": {"c": 0.09, "perpendicular to c": 0.093}, "Ge": {"c": 0.064, "perpendicular to c": 0.076}, "O": {"c": 0.103, "perpendicular to c": 0.108}}}, "ground_state": {"method": "r²SCAN", "program": "dft", "energy_above_hull_meV_per_atom": 6, "magnetic_order": "none"}, "notes_on_the_results": {"notes": ["The zone's boundary is listed only where a wave doubles the cell. The softest mode there has 59% of its kinetic energy on Sr, 24% on O and 16% on Ge, and moves the atoms mostly perpendicular to c. Sr moves furthest.", "The remaining notes are on the crystal's structure and ground state.", "The crystal's relaxation moved far from the starting structure."]}, "run_times": {"this_property": ["r²SCAN single point (36 atoms, 32 k-points): 41 s on 4 vCPUs (AMD EPYC).", "r²SCAN single point, 67 runs: from 19 s (36 atoms, 32 k-points) to 69 s (72 atoms, 16 k-points) on 16 vCPUs (AMD EPYC), summing to 46 min.", "r²SCAN DFPT permittivity and Born charges with their ground state (36 atoms, 16 k-points, further k-points of its own for the field's response): 42 s on 16 vCPUs (AMD EPYC).", "phonopy, phonon spectrum and thermal properties from given force constants (36 atoms): 7 s on 4 vCPUs (AMD EPYC).", "phonopy, phonon density of states from given force constants (36 atoms): 2 s on 4 vCPUs (AMD EPYC).", "phonopy, phonon dispersion from given force constants (36 atoms): 2 s on 4 vCPUs (AMD EPYC).", "Together these used 13 vCPU-hours."]}}